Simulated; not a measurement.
{"series": "OH* → H* + O* on Ru(0001)", "what_changes": "the layer that covers the face", "about": "These values are gathered from the members' own records, and the series may have further members that aren't given here. A pair of members is compared in the methods that have both. The methods disagree on it if two put it in opposite orders, each by more than any stated margin, and it's otherwise too close to tell if one is within that margin. Signs are counted likewise. A percentage is null where the mean size is within the margin. Agreement between methods doesn't show that they're right.", "quantities": [{"quantity": "the top above the reactants, in eV", "methods_and_checks": ["Plane-wave PAW DFT. rev-vdW-DF2 made the structures and vibrations, from starts that learned potentials proposed, and r²SCAN+rVV10, optB88-vdW and RPBE are single points on those structures. optB88-vdW is close kin to rev-vdW-DF2, so their agreement shows little. RPBE has no dispersion, so it binds large fragments too weakly, to the slab and to each other. A star marks what is adsorbed. Energies are electronic, with no zero-point energy unless they say so. PET-MAD ran with D3 dispersion. A covered cell keeps its whole layer, and no barrier to getting through that is counted. Against 15 barriers of small molecules on Ru, Rh, Ir and NiAl, derived from measurements (three are those of functionals that match molecular beams, one of them RPBE), the mean absolute error was 0.41 eV (46% of the mean size) in rev-vdW-DF2, 0.50 (55%) in r²SCAN+rVV10, 0.35 (39%) in optB88-vdW and 0.16 (18%) in RPBE. On average rev-vdW-DF2 put the 7 from the gas 0.56 eV (77%) too low, the 5 splittings on the surface 0.29 eV (31%) too low and the 3 recombinations 0.28 eV (22%) too high. In rev-vdW-DF2, 29 differences between them of over 0.2 eV (0.87 on average) were 58% off, and 86% had the right sign. So rev-vdW-DF2 missed our pass mark (0.2 eV and 25%, with differences under 50% off and 85% right in sign). RPBE met it. Trends between faces are barely tested. No measured case had a halogen, a precursor or a large ligand, or was on Mo or a silicide. That check is of clean faces. Among spectators only two values were checked, water's binding among O on Ru and CO's barrier to burning among O on Rh (with 0.44 of a layer, against the measured 0.5), and the mean absolute error was 0.18 eV (20% of the mean size) in rev-vdW-DF2, 0.33 (37%) in r²SCAN+rVV10, 0.18 (21%) in optB88-vdW and 0.27 (30%) in RPBE. These are too few for a pass."], "members": [{"member": "none", "rev-vdW-DF2": 0.91, "r²SCAN+rVV10": 0.96, "optB88-vdW": 0.94, "RPBE": 0.95}, {"member": "I*, 6 in the cell, or 5.9 a nm²", "rev-vdW-DF2": 1.25, "r²SCAN+rVV10": 1.31, "optB88-vdW": 1.31, "RPBE": 1.37}, {"member": "O*, 8 in the cell, or 7.9 a nm²", "rev-vdW-DF2": 1.28, "r²SCAN+rVV10": 1.38, "optB88-vdW": 1.31, "RPBE": 1.35}, {"member": "O*, 12 in the cell, or 11.8 a nm²", "note": "Its own record lists doubts. ", "rev-vdW-DF2": 1.37, "r²SCAN+rVV10": 1.52, "optB88-vdW": 1.42, "RPBE": 1.42}], "agreement": {"margin": 0.05, "all methods but RPBE": {"on_each_member's_sign": {"agree": 4, "disagree": 0}, "on_each_pair's_order": {"agree": 5, "disagree": 0, "too_close_to_tell": 1}}, "all methods": {"on_each_member's_sign": {"agree": 4, "disagree": 0}, "on_each_pair's_order": {"agree": 4, "disagree": 0, "too_close_to_tell": 2}}, "r²SCAN+rVV10 against rev-vdW-DF2": {"on_each_member's_sign": {"agree": 4, "disagree": 0}, "on_each_pair's_order": {"agree": 5, "disagree": 0, "too_close_to_tell": 1}, "mean_difference": 0.09, "mean_absolute_difference_as_percent_of_the_mean_size": 7.5, "mean_absolute_difference_in_changes_between_members_as_percent_of_their_mean_size": 24.1}, "optB88-vdW against rev-vdW-DF2": {"on_each_member's_sign": {"agree": 4, "disagree": 0}, "on_each_pair's_order": {"agree": 5, "disagree": 0, "too_close_to_tell": 1}, "mean_difference": 0.0425, "mean_absolute_difference_as_percent_of_the_mean_size": 3.5, "mean_absolute_difference_in_changes_between_members_as_percent_of_their_mean_size": 7.8}, "RPBE against rev-vdW-DF2": {"on_each_member's_sign": {"agree": 4, "disagree": 0}, "on_each_pair's_order": {"agree": 4, "disagree": 0, "too_close_to_tell": 2}, "mean_difference": 0.07, "mean_absolute_difference_as_percent_of_the_mean_size": 5.8, "mean_absolute_difference_in_changes_between_members_as_percent_of_their_mean_size": 18.4}}}]}